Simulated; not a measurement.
{"material": "amorphous Zn₅₈Ga₃₂Si₁₀ oxide", "nominal_atomic_percent": {"Ga": 14.16, "O": 55.75, "Si": 4.42, "Zn": 25.66}, "how_its_cells_were_made": "The learned potential PET-MAD-S 1.6 cooled 6 melts of about 99 atoms (starting temperature 2900 to 3200 K) at 65 to 70 K/ps, with its pressure corrected to DFT's, to 45% of their starting temperature, and then to 300 K in a few ps. VASP, in r²SCAN+rVV10 without spin, then relaxed each glass's atoms and volume at 0 K. Springs kept the hot anions from pairing. So fast a quench leaves more disorder than a real glass has, and the composition may really crystallise or unmix.", "cell": "Number 5 of 6. One cell's values scatter about the glass's.", "atoms_in_the_cell": {"Ga": 14, "O": 54, "Si": 4, "Zn": 25}, "structure": {"method": "A learned potential's quench, last relaxed in r²SCAN+rVV10 by our DFT code.", "cubic_cell_side_angstrom": 10.593, "positions_angstrom": {"Ga": [[3.81, 4.82, 0.28], [2.8, 7.46, 1.74], [5.69, 6.69, 5.71], [7.54, 8.44, 7.7], [1.54, 1.8, 10.34], [6.85, 8.89, 3.65], [4.18, 8.82, 6.97], [8.32, 6.04, 4.17], [0.02, 7.79, 6.84], [8.86, 0.32, 8.99], [1.31, 10.14, 8.29], [0.59, 0.2, 5.39], [2.19, 7.52, 9.35], [3.51, 2.3, 1.64]], "O": [[5.03, 9.56, 10.26], [7.72, 7.97, 9.46], [10.3, 10.29, 1.76], [9.28, 5.03, 8.82], [1.5, 1.65, 5.96], [5.08, 1.19, 1.9], [0.5, 7.22, 8.59], [0.91, 9.77, 3.98], [2.35, 4.61, 4.69], [7.18, 7.41, 4.69], [10.08, 7.16, 0.71], [2.61, 5.73, 9.43], [2.56, 0.72, 0.91], [3.48, 8.91, 2.66], [4.64, 2.99, 4.67], [3.26, 8.76, 5.34], [2.45, 3.39, 0.25], [6.41, 2.65, 7.76], [6.94, 1.53, 5.12], [1.45, 6.46, 2.42], [10.0, 4.82, 2.06], [0.83, 3.93, 7.18], [10.49, 10.07, 9.45], [4.63, 0.05, 7.19], [3.97, 3.44, 7.64], [4.88, 1.94, 9.81], [9.22, 4.89, 5.31], [4.63, 6.42, 4.14], [4.2, 6.47, 1.12], [7.18, 5.25, 2.97], [0.36, 9.64, 6.81], [5.94, 8.2, 6.87], [2.76, 8.93, 8.29], [5.41, 9.85, 4.23], [0.95, 6.82, 5.68], [4.38, 3.93, 1.86], [7.74, 2.98, 0.48], [3.27, 0.57, 3.98], [6.54, 5.21, 6.42], [9.6, 1.28, 5.3], [3.96, 6.75, 6.78], [5.16, 4.55, 9.53], [9.59, 7.15, 3.27], [7.86, 10.25, 7.61], [7.85, 0.25, 10.57], [8.46, 1.98, 2.96], [9.41, 1.96, 8.37], [8.25, 10.09, 3.93], [10.52, 2.37, 0.38], [1.92, 2.43, 2.79], [2.14, 1.14, 8.73], [2.05, 8.39, 0.34], [6.64, 8.25, 1.97], [8.84, 7.36, 6.96]], "Si": [[5.18, 3.1, 8.72], [10.45, 6.38, 2.09], [8.3, 1.11, 4.32], [3.78, 9.65, 4.11]], "Zn": [[4.16, 10.09, 1.21], [6.82, 9.03, 0.2], [2.3, 2.63, 7.41], [9.0, 3.31, 9.7], [0.8, 3.57, 1.77], [4.3, 0.21, 9.05], [2.63, 2.59, 4.65], [9.14, 6.77, 9.66], [6.41, 0.75, 6.93], [0.16, 9.0, 0.45], [2.79, 6.64, 5.16], [0.7, 5.23, 8.52], [0.58, 4.94, 5.33], [5.78, 6.5, 2.35], [1.45, 0.44, 2.58], [8.04, 3.82, 2.13], [4.09, 4.6, 3.66], [5.3, 1.35, 3.86], [6.4, 1.61, 0.48], [10.14, 2.53, 6.73], [9.12, 1.17, 1.25], [9.86, 9.09, 3.25], [4.03, 5.4, 8.02], [5.93, 3.45, 5.97], [8.39, 5.37, 7.06]]}}, "density": {"method": "The volume that VASP's r²SCAN+rVV10 gave after the learned potential's quench.", "known_error": "It was 4% from the measured density (root mean square) in 45 oxide glasses and dense films.", "g_per_cm3": 5.01}, "thermal_conductivity": {"method": "Calculated by the harmonic theory of Allen and Feldman, in r²SCAN+rVV10 without spin, by our plane-wave PAW DFT code. That relaxed the cell's atoms again at its volume, to 0.003 eV/Å, and found its force constants by perturbation theory, at 500 eV and Γ. They were interpolated to 4×4×4 wavevectors, with the long-ranged forces of the Born charges. A mode's diffusivity sums its couplings to the others by the heat flux, and we gave that sum's delta function a Gaussian's standard deviation of 1 meV, which is four spacings of the lower half of the modes. The modes have Bose–Einstein statistics, and the structure is frozen at every temperature. Anharmonicity, the long free paths of sound waves, any electrons' heat and a film's interfaces are left out.", "known_error": "It usually reads low, and it failed its check on films. For about 55 bulk oxide glasses at room temperature, it gave a median 0.8 of the measured value, and 0.65 to 1.1 for eight in ten. About a quarter of those were measured as diffusivities, which we multiplied by our own heat capacities. For 19 oxide and nitride films the median was 0.8 too, but that range was 0.5 to 1.6, and it predicted the changes between one laboratory's films no better than assuming none. In–Zn and In–Ga–Zn oxides read 0.45 to 0.75, and no oxide of Hf or Zr could be checked. Other temperatures are nearly unchecked, and the cold values can be much lower still, as Si₃N₄'s was at 100 K.", "at_300_k_w_per_m_k": 0.706, "along_x_y_and_z_at_300_k_w_per_m_k": [0.671, 0.741, 0.705], "by_temperature_w_per_m_k": {"100 K": 0.433, "150 K": 0.55, "200 K": 0.623, "250 K": 0.672, "300 K": 0.706, "400 K": 0.748, "500 K": 0.771, "600 K": 0.785}}, "dielectric_response": {"method": "Perturbation theory in r²SCAN+rVV10 by our DFT code, on a shifted 2×2×2 mesh, with the ions' part from the harmonic modes at Γ. One soft mode can dominate that part in a cell.", "known_error": "These weren't themselves checked against measurements. In 356 oxide cells both constants were a median 2% above those of a method in VASP, whose static constant erred by about 25% against measured oxides. That one was 1.6 to 1.8 times too high for five of nine films with much La or Zr, and only 0.4 to 0.6 of the four highest measured constants, those of Nb₂O₅, SrTa₂O₆, LaLuO₃ and a bismuth borate.", "electronic_dielectric_constant": 3.59, "static_dielectric_constant": 9.91, "mean_born_charges_e": {"Ga": 2.84, "O": -1.93, "Si": 3.22, "Zn": 2.07}}, "run_times": ["r²SCAN+rVV10 relaxation, perturbation theory with a field and Allen–Feldman sums in our DFT code (97 atoms): 470 s on 16 vCPUs (AMD EPYC)."]}